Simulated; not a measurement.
{"molecule": "CHF2", "what": "The cross section and rate for the ionisation of difluoromethyl radical by electrons, with its polarisability, in the gas", "formula": "CHF2", "about": "Each species is calculated as one molecule in vacuum, in its lowest form found. Molecules are chosen to fill series, and some have never been made.", "series": ["The ions of MHF2, in the gas", "The ions of CF2X, in the gas", "The ions of CHX2, in the gas", "The ions of CHₙF2, in the gas", "The ions of CH₃₋ₙFₙ, in the gas", "The ions of CHFₙ, in the gas"], "method": {"structure": "The lowest form found of the neutral, a doublet, from starts that the learned potential OrbMol-v2 proposed. It was relaxed in ωB97X-D3(BJ), in PySCF.", "cross_section": "The binary-encounter-Bethe (BEB) model of Kim and Rudd (Phys. Rev. A 50, 3954), a formula with no fitted constant, on the binding and kinetic energies of Hartree–Fock orbitals from PySCF 2.15.1. Those are in def2-TZVP. The level with the largest share (100%) of the orbital that ωB97X-D3(BJ)'s ion lacks is moved to ωB97M-V's vertical ionisation energy, as is any that lies above that, and the others keep Hartree–Fock's energies, which are often too deep. The rates depend strongly on those levels, so they're rougher than the peak. It's the total over all the ions that a collision gives, but leaves out excitation followed by autoionisation. Orbitals of like energies are listed together.", "on_G₀W₀'s_levels": "The same sum, on ωB97X-D3(BJ)'s orbitals in that basis, with their binding energies from PySCF's G₀W₀ (density-fitted, by analytic continuation), and with no level moved. Each estimates a band of the photoelectron spectrum, without spin–orbit coupling, though beyond about 20 eV a real band often breaks up into satellites. Levels that DFT puts deeper than 40 eV only keep DFT's energies, and are marked so. A level's make-up is Löwdin's, in the free atoms' orbitals. Each spin has levels of its own, which only roughly stand for the ion's multiplets.", "dipole_and_polarisability": "ωB97M-V without its VV10 term, in PySCF, with all electrons in x2c-TZVPPall and diffuse functions. The polarisability is the electronic part alone, from the dipole in small static fields."}, "checks_against_measurements": ["On 13 measured peak cross sections of main-group molecules (etchants, CO2 and halides of Si, Ga, Ge and Sn), BEB on Hartree–Fock's levels is off by a mean of 1.54 Å² (20.6%), and it misses the limits that were set beforehand (20% in values, 50% in their differences, and 85% of those with the right sign). Its mean signed error is -9.8%, and its largest is 3.71 Å². Its differences between related molecules are 38% off, and 10 of the 11 that are clearly not zero have the right sign. On those 13, BEB on G₀W₀'s levels is off by 22.7%, and misses the limits too. On 7 more (alcohols, oxides of nitrogen and C2H2), which are too few to judge, the two are off by 12.5% and 20.6%, or 16.1% and 19.5% with a rough value for SiMe4.", "The rates, and the cross sections away from the peak, aren't checked.", "On 240 measured photoelectron bands up to 20 eV, of 50 small closed-shell molecules with no metal (matched in order), G₀W₀ is off by a mean of 0.24 eV (1.6%) and at most 1.0 eV, which passes the limit of 3% that was set beforehand. On 58 measured first bands of closed shells, many with heavy atoms, G₀W₀ is off by a mean of 0.15 eV (1.3%) and at most 0.5 eV, which passes the limit of 3% that was set beforehand. Radicals' aren't checked.", "On 16 measured polarisabilities (of hydrides, halides, three metallocenes and OsO4), ωB97M-V is off by a mean of 0.31 Å³ (3.6%), which passes the limit of 6% that was set beforehand, as do its trends. It had no case like this one, so this counts as unchecked."], "vertical_ionisation_energy_eV": {"ωB97M-V": 9.94, "PBE0-D3(BJ)": 10.18, "r²SCAN-D4": 10.1, "B2GP-PLYP-D3(BJ)": 10.09, "CCSD(T)": 10.03}, "Hartree–Fock_orbitals_[binding_eV,kinetic_eV,electrons]": [[11.7, 59.9, 1, "moved to the ionisation energy"], [16.6, 65.2, 1], [17.1, 70.4, 1], [17.9, 90.1, 3], [19.1, 89.1, 1], [19.4, 76.3, 1], [21.2, 70.8, 1], [21.3, 79.6, 2], [21.4, 62.2, 1], [21.9, 61.7, 1], [25.1, 70.9, 1], [26.5, 68.8, 1], [44.2, 105.6, 2], [45.9, 96.3, 2], [310.4, 436.2, 2], [716.6, 1013.4, 4]], "BEB_cross_section_Å²": {"10 eV": 0.00269, "12 eV": 0.0931, "15 eV": 0.223, "20 eV": 0.533, "30 eV": 1.65, "50 eV": 3.02, "70 eV": 3.63, "100 eV": 3.91, "200 eV": 3.6, "500 eV": 2.38, "1000 eV": 1.51}, "its_peak": {"eV": 113, "Å²": 3.93}, "BEB_rate_coefficient_for_Maxwellian_electrons_m³_per_s": {"kT = 2 eV": {"value": 4.2e-17, "with_the_methods'_highest_and_lowest_ionisation_energies": [3.6e-17, 4.2e-17]}, "kT = 3 eV": {"value": 3.4e-16, "with_the_methods'_highest_and_lowest_ionisation_energies": [3.1e-16, 3.4e-16]}, "kT = 5 eV": {"value": 2.5e-15, "with_the_methods'_highest_and_lowest_ionisation_energies": [2.3e-15, 2.5e-15]}, "kT = 10 eV": {"value": 1.7e-14, "with_the_methods'_highest_and_lowest_ionisation_energies": [1.6e-14, 1.7e-14]}}, "on_G₀W₀'s_levels": {"G₀W₀_levels_[binding_eV,kinetic_eV,electrons,make-up]": [[10.1, 61.9, 1, "57% C 2p, 28% F 2p"], [15.4, 73.0, 1, "69% F 2p"], [15.8, 75.7, 1, "73% F 2p"], [16.0, 91.7, 3, "99% F 2p"], [16.8, 90.0, 1, "100% F 2p"], [17.7, 73.1, 1, "82% F 2p"], [18.7, 69.3, 1, "73% F 2p, 23% C 2p"], [19.8, 81.9, 2, "80% F 2p"], [19.9, 57.6, 2, "52% F 2p, 29% C 2p"], [23.2, 72.5, 1, "47% F 2p, 24% C 2s"], [23.7, 71.6, 1, "42% F 2p, 28% C 2s"], [38.6, 106.4, 2, "83% F 2s"], [40.2, 95.5, 2, "74% F 2s"], [284.0, 435.7, 2, "100% C 1s", "DFT's"], [674.9, 1012.8, 4, "100% F 1s", "DFT's"]], "BEB_cross_section_Å²": {"12 eV": 0.078, "15 eV": 0.201, "20 eV": 0.692, "30 eV": 2.05, "50 eV": 3.55, "70 eV": 4.18, "100 eV": 4.45, "200 eV": 4.04, "500 eV": 2.65, "1000 eV": 1.68}, "its_peak": {"eV": 108, "Å²": 4.46}, "BEB_rate_coefficient_for_Maxwellian_electrons_m³_per_s": {"kT = 2 eV": 4e-17, "kT = 3 eV": 3.6e-16, "kT = 5 eV": 2.9e-15, "kT = 10 eV": 2e-14}, "agreement": "Its first level, at 10.14 eV, is 2% above ωB97M-V's vertical ionisation energy. Its peak is 14% above that on Hartree–Fock's levels, and its rate at kT = 3 eV is 7% above theirs."}, "in_ωB97M-V": {"dipole_moment_D": 1.37, "mean_polarisability_Å³": 2.56}, "atoms_in_ωB97X-D3(BJ)_Å": "C 0.000 0.000 0.000; H -0.757 0.432 0.656; F -0.082 0.403 -1.263; F 1.242 0.109 0.459", "run_times": ["ωB97X-D3(BJ) relaxations of a neutral species, with its vibrations, and its single points in four functionals and with spin–orbit coupling, and its ions at that structure, its Hartree–Fock orbitals and its dipole in small fields, in PySCF (4 atoms): 98 s on 4 vCPUs (AMD EPYC).", "ωB97X-D3(BJ) single points of a neutral and its cation, with the neutral's Hartree–Fock orbitals and G0W0 levels, in PySCF (4 atoms): 12 s on 4 vCPUs (AMD EPYC)."]}